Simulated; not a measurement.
{"formula": "MnAsSe4", "space_group": "C2/m", "property": "band gap", "method": {"name": "HSE06, without phonons or spin–orbit coupling", "program": "dft", "known_error": "In our tests HSE06 left no gap in two magnets that are measured to have one of about 1 eV or more."}, "notes": ["The calculation keeps the crystal's symmetry, so it could miss a gap that needs orbitals or charges to order, or atoms to pair.", "The remaining notes are on the crystal's structure and ground state.", "Without a U, r²SCAN+rVV10 can turn an insulating sulfide or selenide with moments into a metal, as r²SCAN did GaV₄S₈ in our tests, though most such metals had no gap in HSE06 either.", "r²SCAN+rVV10 can give a metal moments that are too large, or that the real one lacks, and can choose the wrong order."], "structure": {"cell": {"a": 12.025, "b": 3.58, "c": 6.277, "beta": 99.12}, "sites": [["Mn", "2a", 0, 0, 0], ["As", "2d", 0, 0.5, 0.5], ["Se", "4i", 0.124, 0, 0.3515], ["Se", "4i", 0.3813, 0, 0.1194]], "relaxed_in": "r²SCAN+rVV10", "starting_structure": "a calculated one from the Alexandria database"}, "values": {"band_gap_eV": 0.0}, "ground_state": {"method": "r²SCAN+rVV10", "program": "dft", "energy_above_hull_meV_per_atom": 46, "band_gap_eV": 0.0, "magnetic_order": "ferromagnetic"}, "notes_on_the_results": {"notes": ["Neither spin has a gap at the Fermi level in HSE06."]}, "run_times": {"this_property": ["HSE06 single point with band energies, 2 runs (6 atoms, 128 k-points, bands at 2 k-points, spin-polarised): 2.8 to 3.0 min each on 16 vCPUs (AMD EPYC).", "PBEsol+U single point, 6 runs (6 atoms, 16 k-points, spin-polarised): 4 to 9 s each on 4 vCPUs (AMD EPYC), summing to 42 s.", "PBEsol+U search for the lowest filling of the orbitals (6 atoms, 16 k-points, spin-polarised, light settings): 31 s on 4 vCPUs (AMD EPYC).", "Together these used 98 vCPU-minutes."]}}